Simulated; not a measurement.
{"formula": "NiIr2Pt", "space_group": "Pmm2", "property": "plasma frequency and Fermi velocity", "method": {"name": "r²SCAN", "program": "The DFT code and BoltzTraP2 26.3.1", "known_error": "In our tests on 28 metals, its plasma frequencies missed the measured ones by 13% in the median and were mostly too high, most of all in the magnets Fe and FeSn, at 1.7 and 2.6 times the measured."}, "notes": ["BoltzTraP2 interpolated the bands from 1467 irreducible k-points. The sums over the Fermi surface are at 300 K, without spin–orbit coupling. The plasma frequency is Drude's, unscreened. All electrons are taken to have one mean free path λ, which isn't calculated. Correlations that make electrons heavier are left out.", "These are the figures of the magnetic order that is given, and can change much with that order."], "caution": "The crystal's structure or ground state is in some doubt; see the notes after the results.", "structure": {"cell": {"a": 2.714, "b": 3.76, "c": 5.36}, "sites": [["Ni", "1a", 0, 0, 0], ["Ir", "1a", 0, 0, 0.4828], ["Ir", "1d", 0.5, 0.5, 0.2462], ["Pt", "1d", 0.5, 0.5, 0.7556]], "relaxed_in": "r²SCAN", "starting_structure": "a calculated one from the Alexandria database"}, "values": {"plasma_frequency_eV": 5.81, "rms_fermi_velocity_1e5_m_per_s": 3.89, "resistivity_times_mean_free_path_1e-16_ohm_m2": 6.34, "lowest_plasma_frequency_eV": 5.06, "highest_plasma_frequency_eV": 6.26, "resistivity_times_mean_free_path_along_best_axis_1e-16_ohm_m2": 5.64, "resistivity_times_mean_free_path_along_worst_axis_1e-16_ohm_m2": 7.56, "spin_polarisation_of_current_percent": -14}, "ground_state": {"method": "r²SCAN", "program": "dft", "energy_above_hull_meV_per_atom": 72, "magnetic_order": "ferromagnetic", "kind_of_order_is_decided_in_this_method": false}, "notes_on_the_results": {"notes": ["The plasma frequency is 6.26 eV along a, 6.06 along c and 5.06 along b, with a root mean square of 5.81.", "The resistivity times λ is 5.64 × 10⁻¹⁶ Ω m² along a, 6.12 along c and 7.56 along b, with a harmonic mean of 6.34.", "The mean plasma frequency is 3.80 eV for the majority spin and 4.40 eV for the minority spin, which add in squares. In these sums the two spins have 0.56 and 0.61 states per eV and atom, with root-mean-square velocities of 3.68 and 4.07 × 10⁵ m/s. With one relaxation time, the current's spin polarisation is 14%, in favour of the minority spin.", "The remaining notes are on the crystal's structure and ground state.", "The magnetic order is undecided, since the lowest states are too close to rank with confidence. DFT often gives a metal weak moments that the real one lacks, so this one's may not be real."]}, "run_times": {"this_property": ["r²SCAN single point with band energies, 6 runs (4 atoms, 3,920 k-points, spin-polarised): from 39 s (bands at 230 k-points) to 70 s (bands at 585 k-points) on 16 vCPUs (Intel Xeon), summing to 5.2 min.", "BoltzTraP2, band interpolation and Boltzmann transport, 3 runs (4 atoms): from 9 s (14 bands, 230 irreducible k-points) to 26 s (15 bands, 1,467 irreducible k-points) on 4 vCPUs (AMD EPYC), summing to 52 s.", "Together these used 86 vCPU-minutes."]}}